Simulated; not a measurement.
{"formula": "RbAu3S2", "space_group": "P-3m1", "property": "lattice thermal conductivity", "of": {"temperature_K": 600}, "method": {"name": "the phonons' Boltzmann equation with three-phonon, four-phonon and isotope scattering, and wave-like tunnelling between branches, on forces from r²SCAN+rVV10", "program": "The DFT code, phono3py 4.13 and FourPhonon 1.3, with our own scripts for the force constants", "known_error": "In our tests near 300 K, some in PBEsol, crystals that were too anharmonic for this method or had imaginary modes came out at 0.3 to 4 times the measured value."}, "notes": ["The crystal is taken as perfectly ordered, and any mixing of its elements on one kind of site, as in a solid solution, would usually lower the conductivity, and greatly if their masses differ widely.", "Wavevectors q are in the reciprocal axes of the conventional cell.", "The values leave out spin–orbit coupling.", "The remaining notes are on the crystal's structure and ground state.", "The gap in r²SCAN+rVV10 is typically 20 to 30% too narrow, by our tests.", "With spin–orbit coupling a gap in r²SCAN+rVV10 is usually too narrow, so it needn't be nearer the real one than the gap without."], "caution": "Some of these results are doubtful; see the notes after them.", "values": {"conductivity_W_per_m_K": null}, "structure": {"cell": {"a": 6.069, "c": 4.962}, "sites": [["Rb", "1a", 0, 0, 0], ["Au", "3f", 0.5, 0, 0.5], ["S", "2d", "1/3", "2/3", 0.1882]], "relaxed_in": "r²SCAN+rVV10", "starting_structure": "a calculated one, made by putting other elements into a structure from the Materials Project or the Crystallography Open Database and relaxing it with the learned potential PET-OMat"}, "ground_state": {"method": "r²SCAN+rVV10", "program": "dft", "energy_above_hull_meV_per_atom": 0, "magnetic_order": "none"}, "notes_on_the_results": {"notes": ["The conductivity isn't settled, since in displacements as large as thermal motion's at 600 K the cubic forces are 34.0% of the harmonic ones, and we trust force constants of the lattice at rest only up to 30%. The fitted force constants give no imaginary phonon.", "Its phonons' widths are on average 14.8% of their frequencies, where we trust this perturbation theory only up to 8%. Without four-phonon scattering, whose calculated rates are unsure once they are so high, the mean width would be 6.3%. The solution itself came to 0.27 W/(m K), as a mean over directions. That and the figures below may be far off, and count as no values. In our tests, crystals that were too anharmonic mostly came out at 0.4 to 0.9 times their measured conductivities, but CuI at 4 times. The force constants were fitted to the forces in 124 randomly displaced supercells, with Born charges found by perturbation theory with r²SCAN.", "By direction, the solution came to 0.29 W/(m K) in the plane of a and b, and 0.23 along c.", "The heat capacity is 1.55 MJ/(m³ K). In displacements as large as classical thermal motion's, the cubic forces are 34% of the harmonic ones. The strongest bonds set that figure, which says little of a loosely held atom. Over all the modes, most of which carry little heat, the phonons' widths are on average 14.8% of their frequencies, and would be 6.3% without four-phonon scattering. Four-phonon collisions make 37% of the scattering of those that carry the heat.", "Half of the heat is carried by phonons below 22 cm⁻¹, and nine tenths below 68, in a spectrum that reaches 344 and whose widest gap runs from 99 to 270. Half is carried by free paths of over 2.9 nm, in modes that hold 1.8% of the heat capacity. Half is carried by phonons that are faster than 0.97 km/s, and half by those that live longer than 2.6 ps. These medians follow whichever modes still carry the heat, so more scattering can raise them.", "By frequency, in steps of 10 cm⁻¹ from zero, the shares of the heat are 12, 33, 29, 9, 2, 2, 5 and 3%, with 5% above 80. By branch, counted from the lowest at each wavevector, the first 6 carry 24, 28, 31, 1, 1 and 1%, and the other 12 together 14%.", "These are the 8 modes with the largest shares of the heat on this mesh of 1,815 wavevectors, each with its number of equivalent wavevectors, its frequency, speed and lifetime, and their joint share: branch 3 at q = (1/11, 0, 1/15), ×6, 14 cm⁻¹, 1.9 km/s, 9.4 ps, 3.0%; branch 3 at q = (1/11, 0, 0), ×6, 12 cm⁻¹, 2.0 km/s, 6.0 ps, 2.7%; branch 3 at q = (0, 0, 1/15), ×2, 8 cm⁻¹, 1.7 km/s, 30 ps, 2.6%; branch 3 at q = (0, 1/11, 1/15), ×6, 15 cm⁻¹, 2.0 km/s, 5.6 ps, 2.0%; branch 2 at q = (0, 1/11, 1/15), ×6, 6 cm⁻¹, 0.87 km/s, 20 ps, 1.4%; branch 2 at q = (1/11, 0, 0), ×6, 7 cm⁻¹, 1.2 km/s, 8.2 ps, 1.4%; branch 3 at q = (1/11, 0, 2/15), ×6, 20 cm⁻¹, 1.6 km/s, 6.5 ps, 1.3%; branch 3 at q = (0, 0, 2/15), ×2, 15 cm⁻¹, 1.6 km/s, 18 ps, 1.2%. The modes nearest Γ also stand for the longer waves that the mesh misses, so their shares, and those of the lowest frequencies, depend on the mesh. The four-phonon rates are sampled at random, so the lifetime and share of a mode that is scattered mostly that way can be far off.", "It would be 41% higher without four-phonon scattering, the same with one isotope of each element, and 1% lower by relaxation times, which treat every collision as resisting the flow. Tunnelling between modes gives 47% of it, or 0.13 W/(m K), which is left out of the shares of the heat above. Our own correction for the longest sound waves, which phono3py's mesh samples poorly, gives 4% of the conductivity. In grains of 100 nm, whose walls scatter every phonon, it is 0.27 W/(m K), or 100% as much. That includes 0.13 W/(m K) of tunnelling, which was calculated again with the walls' scattering added to the modes' widths. Of the heat in those grains, tunnelling aside, half is carried below 22 cm⁻¹ and nine tenths below 69, and the lowest three branches carry 82%. With tunnelling, the conductivity within such a grain is 0.29 W/(m K) along a, 0.29 along b and 0.22 along c. Tunnelling isn't calculated again for the mean values without four-phonon scattering and with one isotope of each element, but is held at 0.13 W/(m K).", "By the fitted force constants, the lowest optical mode at Γ is 45 cm⁻¹, moving the atoms mostly perpendicular to c, with 100% of its kinetic energy on Au; and the lowest mode of the waves that double the cell, at M, is 22 cm⁻¹, moving the atoms mostly perpendicular to c, with 88% of its kinetic energy on Au and 12% on S. Under 40 cm⁻¹ the fit can be off by tens of cm⁻¹, and can hide a weak instability. A mode can be low because its atoms are heavy, so these shares needn't show which atom is held most loosely.", "At 600 K its phonons are strongly damped. Heat then also shifts their frequencies, which is left out, and can change the value by a third or more.", "A separate calculation of its harmonic spectrum, by frozen waves, found no imaginary mode at its own wavevectors."]}, "run_times": {"this_property": ["Drawing of randomly displaced supercells: 2 s on 4 vCPUs (Intel Xeon).", "r²SCAN+rVV10 single point, 84 runs: from 5 s to 24 s (both of those: 30 atoms, 12 k-points) on 16 vCPUs, summing to 16 min.", "r²SCAN+rVV10 single point, 44 runs: from 10 s (18 atoms, 12 k-points) to 26 s (24 atoms, 12 k-points) on 4 vCPUs, summing to 13 min.", "r²SCAN DFPT permittivity and Born charges with their ground state (6 atoms, 150 k-points, 576-point k-mesh for the density and further k-points of its own for the field's response): 34 s on 16 vCPUs (AMD EPYC).", "phono3py and FourPhonon, phonon Boltzmann transport with three-phonon scattering and randomly sampled four-phonon processes, after a fit of force constants to given forces (6 atoms, 1,815 three-phonon q-points): 3.7 min on 16 vCPUs (AMD EPYC).", "Together these used 6.2 vCPU-hours."]}}